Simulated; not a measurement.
{"formula": "CuFe2O4", "space_group": "Imma", "property": "the electronic and static permittivities, Born charges and optical vibrations at Γ", "method": {"name": "the dielectric response, starting from the crystal as relaxed in B3LYP", "program": "our DFT code", "run_in": "B3LYP", "as_run": ["Our DFT code calculated the response to a field and the vibrations at Γ by perturbation theory in B3LYP, for the relaxed crystal, in its magnetic order. The force constants come from a coarser k-mesh than usual, on which soft polar vibrations come out too soft."], "by_quantity": ["birefringence: B3LYP, of the electrons alone, at long wavelengths; in size", "refractive index: B3LYP, of the electrons alone, at long wavelengths"], "in_general": "Perturbation theory gives the electronic permittivity and, except in most magnets, the Born charges. Where it can't take the ground state's functional, another stands in. Harmonic vibrations give the ions' part. Against measurements, r²SCAN's electronic permittivity was typically 5% off (HSE06's 2%), at worst 31% high or 66% low, and the top frequency 3%. Across 120 crystals, r²SCAN's static permittivity was typically 4% off below 20, and 21% above. Our DFT code gives the electrons' response and force constants. A repeat uses VASP. Our own scripts take slopes where runs give only forces or Berry phases, impose symmetry and sum rules, find the modes, and apply Gonze and Lee's formulas.", "caveats": ["CuFe₂O₄ is a mostly inverse spinel, cubic when quenched and tetragonal when cooled slowly, with Cu and Fe mixed on the octahedral sites. This is an ordered model of the wholly inverse one, in Imma."]}, "notes": ["Our DFT code calculated the response to a field and the vibrations at Γ by perturbation theory in B3LYP, for the relaxed crystal, in its magnetic order. The force constants come from a coarser k-mesh than usual, on which soft polar vibrations come out too soft."], "structure": {"cell": {"a": 5.833, "b": 5.797, "c": 8.97}, "sites": [["Cu", "4a", 0, 0, 0], ["Fe", "4c", 0.25, 0.25, 0.25], ["Fe", "4e", 0, 0.25, 0.6098], ["O", "8h", 0, 0.0141, 0.2687], ["O", "8i", 0.2319, 0.25, 0.0151]], "relaxed_in": "B3LYP", "starting_structure": "a guess, made by putting its elements into the structure of NiFe2O4 from the Materials Project"}, "values": {"electronic_permittivity": 6.09, "static_permittivity": 18.7, "refractive_index": 2.468, "birefringence": 0.223, "lowest_optical_vibration_at_Γ_in_cm⁻¹": 111, "highest_vibration_at_Γ_without_the_longitudinal_shift_in_cm⁻¹": 686, "highest_vibration_at_Γ_with_the_longitudinal_shift_in_cm⁻¹": 686}, "notes_on_the_results": {"notes": ["Electronic permittivity ε∞, with the ions held: 6.31 along a, 6.52 along b and 5.44 along c, with a mean of 6.09. Well below the gap and above the vibrations, the mean gives a refractive index of 2.468, and the birefringence is 0.223.", "Born charges in e, as means over directions: Cu +2.06 (principal values +1.53, +2.18 and +2.47), Fe1 +4.11 (principal values +3.68, +3.74 and +4.92), Fe2 +3.45, O1 −2.60 (principal values −3.75, −2.50 and −1.54), O2 −2.21 (principal values −3.10, −1.86 and −1.69).", "Static permittivity, with the ions free and the cell held: 22.9 along a, 14.3 along b and 18.9 along c, with a mean of 18.7. Of the 12.6 that the ions add to the mean, 2.88 comes from the vibration at 279 cm⁻¹ (kinetic energy 68% O, 19% Cu and 14% Fe), 2.71 from that at 268 cm⁻¹ (61% O, 27% Fe and 12% Cu) and 1.13 from that at 503 cm⁻¹ (82% O and 17% Fe). The lowest vibration that adds 0.1 or more is at 119 cm⁻¹ (79% Fe and 18% Cu), and adds 0.71. The polar vibrations' mean frequency, weighted by what each adds and taken over inverse squares, is 252 cm⁻¹.", "Optical vibrations at Γ, without the longitudinal shift, run from 111 to 686 cm⁻¹, and number 39. The lowest one's kinetic energy is 82% Cu and 14% Fe, and the highest one's 99% O. With the field that a long polar wave brings, the polar vibrations reach 679 cm⁻¹ at most, so the highest frequency is still the 686 of one that isn't polar."]}, "run_times": {"this_calculation": ["Our DFT code, B3LYP DFPT Γ-point phonons with their ground state (14 atoms, 3×3×3 k-mesh, spin-polarised): 26 min on 16 vCPUs (AMD EPYC).", "Our DFT code, B3LYP single point (14 atoms, 72 k-points, spin-polarised): 36 s on 16 vCPUs (AMD EPYC).", "Our DFT code, B3LYP DFPT permittivity and Born charges with their ground state (14 atoms, 72 k-points, spin-polarised): 2.0 h on 32 vCPUs (AMD EPYC).", "Together these used 71 vCPU-hours."]}}